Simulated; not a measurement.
{"formula": "In2GeSe", "space_group": "I-42d", "property": "self-trapping of a carrier as a small polaron", "of": {"carrier": "hole"}, "method": {"name": "r²SCAN+rVV10 supercell at one k-point, searched from several distortions in PBEsol, with the carrier's self-interaction avoided by taking its energy from an orbital of the distorted, neutral cell and its forces from a run with a twentieth of it", "program": "VASP 6.6.1, with our DFT code for the permittivities", "known_error": "In 34 cases in oxides and halides, of which only three were free holes, it agreed with measurement on whether a carrier traps itself."}, "notes": ["A starting distortion around a single atom was calculated for In, Ge and Se."], "caution": "The crystal's structure or ground state is in some doubt; see the notes after the results.", "values": {"trapping_energy_eV": 0.0}, "structure": {"cell": {"a": 6.122, "c": 12.458}, "sites": [["In", "8d", 0.2283, 0.25, 0.125], ["Ge", "4a", 0, 0, 0], ["Se", "4b", 0, 0, 0.5]], "relaxed_in": "r²SCAN+rVV10", "starting_structure": "a calculated one from the Alexandria database"}, "ground_state": {"method": "r²SCAN+rVV10", "program": "our DFT code", "energy_above_hull_meV_per_atom": 15, "magnetic_order": "none"}, "notes_on_the_results": {"notes": ["The supercell has 48 atoms, and its images lie 11.5 Å apart. In that cell, at one mean-value k-point, away from Γ, VASP relaxed four starting distortions with PBEsol, in which none bound the hole, and then the likeliest of them with r²SCAN+rVV10. In r²SCAN+rVV10, at that k-point, the undistorted cell's highest filled orbital is 43% on Ge, 33% on In and 24% on Se, counting only what lies within spheres about the atoms.", "No self-trapped hole was found. From the likeliest starting structure it spread too far to count as localised in both functionals, even when the forces that it exerts on the atoms were artificially increased. So the trapping energy is given as 0. A large polaron, wider than the cell, isn't ruled out.", "The remaining notes are on the crystal's structure and ground state.", "In r²SCAN+rVV10, a gap as narrow as this crystal's is often half the real one, or less."]}, "run_times": {"this_property": ["Our DFT code, r²SCAN single point, 2 runs (8 atoms): 6 s (36 k-points) and 12 s (200 k-points) on 4 vCPUs (AMD EPYC).", "Our DFT code, r²SCAN single point with band energies, 3 runs (8 atoms, 5×5×5 k-mesh): from 10 s (bands at 4 k-points) to 19 s (bands at 70 k-points) on 4 vCPUs (AMD EPYC), summing to 40 s.", "Our DFT code, r²SCAN DFPT permittivity and Born charges with their ground state (8 atoms, 32 k-points): 7.5 min on 4 vCPUs (Intel Xeon 6975P-C).", "Our DFT code, r²SCAN DFPT Γ-point phonons with their ground state (8 atoms, 32 k-points): 12 min on 4 vCPUs (Intel Xeon 6975P-C)."]}}